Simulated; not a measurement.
{"formula": "MnPSe3", "space_group": "R-3", "property": "relaxed structure and ground state", "method": {"name": "r²SCAN", "program": "dft", "in_general": "The crystal is relaxed with density functional theory in a plane-wave PAW code, using r²SCAN, a meta-GGA functional, with spin. DFT starts from a learned potential's guess (PET-MAD or PET-OMat) where that lies near the starting structure, and from the starting structure too where the guess goes far. A few collinear magnetic orders are tried wherever a moment survives, and the relaxation keeps the starting symmetry unless such an order lowers it. All this is at 0 K, for perfectly ordered crystals, without zero-point energy, spin–orbit coupling, a Hubbard U or long-range dispersion forces."}, "structure": {"cell": {"a": 6.389, "c": 20.961}, "sites": [["Mn", "6c", 0, 0, 0.1671], ["P", "6c", 0, 0, 0.4469], ["Se", "18f", 0.0015, 0.3362, 0.2477]], "relaxed_in": "r²SCAN", "starting_structure": "a calculated one from the Materials Project", "before_relaxation": {"space_group": "R-3", "cell": {"a": 6.4, "c": 20.716}, "sites": [["Mn", "6c", 0, 0, 0.1676], ["P", "6c", 0, 0, 0.4464], ["Se", "18f", 0.0017, 0.3378, 0.2488]]}}, "values": {"volume_Å3_per_atom": 24.7, "density_g_per_cm3": 4.34, "formation_energy_eV_per_atom": -0.513, "cohesive_energy_eV_per_atom": 3.35, "band_gap_eV": 1.68, "least_direct_gap_eV": 1.73, "magnetic_order": "antiferromagnetic", "net_spin_moment_μB_per_formula_unit": 0.0, "largest_atomic_spin_moment_μB": 4.4}, "notes_on_the_results": {"notes": ["Relaxed MnPSe₃: space group R-3, 10 atoms in the primitive cell, 24.70 Å³ per atom, 4.34 g/cm³", "Neighbours: Mn has 6 Se at 2.73 Å [MnSe₆ octahedron, angles 85 to 95°]. P has 3 Se at 2.20 Å and 1 P at 2.22 Å. Se has 1 P at 2.20 Å and 2 Mn at 2.73 Å. The shortest Mn–Mn distance is 3.69 Å.", "The strongest bonds, judged by their lengths, form layers, and the shortest contact between those is Se–Se at 4.17 Å.", "Formation energy: −0.513 eV per atom, from antiferromagnetic δ-Mn (space group Im-3m, lower in r²SCAN than its usual form), black P (space group Cmce; measured enthalpies usually start from red P or else from white P, which lies higher) and trigonal Se (space group P3_121).", "Magnetism: antiferromagnetic, with no net moment. Spins are opposed in all of the Mn–Mn pairs at 3.69 Å. The spins form alternating (101) layers, 1.8 to 3.6 Å apart. The moments within atomic spheres, whose radii are about 0.4 of each atom's shortest bond and so grow with it, are Mn ±4.40 μB.", "This is the lowest state found from eight collinear starts. On the structure relaxed from parallel spins, rougher runs with fewer k-points give the states these energies in meV per Mn, by the share of Mn–Mn pairs that are opposed: this order (all at 3.70 Å and all at 7.01 Å), −42; all at 3.70 Å and none at 7.01 Å, −41; 1/3 at 3.70 Å and all at 7.01 Å, −28; 1/3 at 3.70 Å and none at 7.01 Å, −28; parallel, 0. With each relaxed and with the full k-points, this state lies 42 meV per Mn below parallel spins. The list leaves out further states, from −20 up.", "Band gap (r²SCAN): 1.68 eV, indirect, from a point near k = (0.33, −0.17, 0.42) to a point near k = (0.33, 0.33, 0.11). The least direct gap is 1.73 eV, at a point near k = (0.34, 0.33, 0.4). Here k is in the reciprocal axes of the conventional cell."]}, "run_times": {"this_calculation": ["r²SCAN single point, 5 runs (spin-polarised): from 7 s (10 atoms, 50 k-points) to 11 s (20 atoms, 32 k-points, light settings) on 4 vCPUs (AMD EPYC), summing to 46 s.", "r²SCAN single point, 5 runs (spin-polarised): from 7 s to 13 s (both of those: 20 atoms, 32 k-points, light settings) on 16 vCPUs, summing to 47 s.", "r²SCAN relaxation, 4 runs (10 atoms, spin-polarised): from 10 s (50 k-points, 6 steps) to 19 s (81 k-points, 8 steps) on 16 vCPUs, summing to 55 s.", "r²SCAN single point with band energies, 3 runs (10 atoms, 196 k-points, spin-polarised): from 15 s (bands at 65 k-points) to 17 s (bands at 45 k-points) on 16 vCPUs (AMD EPYC), summing to 48 s.", "Together these used 43 vCPU-minutes."]}}